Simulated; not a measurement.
{"series": "Binding of H₃SiO₄⁻, to give Zn(II) with n × silicate, at a net charge of +2 − n", "what_changes": "the number of ligands, n", "about": "These values are gathered from the members' own records, and the series may have further members that aren't given here. A pair of members is compared in the methods that have both. The methods disagree on it if two put it in opposite orders, each by more than any stated margin, and it's otherwise too close to tell if one is within that margin. Signs are counted likewise. A percentage is null where the mean size is within the margin. Agreement between methods doesn't show that they're right.", "quantities": [{"quantity": "log₁₀ K of binding, with 12 outer waters", "methods_and_checks": ["Single points in def2-TZVPD and SMD water, with any CCSD(T) in a local approximation (DLPNO) and near its basis limit, on B3LYP-D4's structures and vibrations of the lowest forms that a learned potential proposed, at 25 °C. Any CCSD(T) has ωB97M-V's outer waters. All methods share their arrangements, which scatter by about 6 kJ/mol a solute, so small differences between members may be chance. Against 553 binding constants that were measured, or follow from measured constants, ωB97M-V's values with 12 outer waters were 2.5 powers of ten off on average (50% of their mean size), with a mean error of +1.8. The other methods' average misses were: PBE0-D3(BJ) 3.3, r²SCAN-D4 2.9, CCSD(T) 2.5 (on 131). Between like-charged cases that differ only in the ion or the ligand, the 2741 changes were off by 67% of their measured mean size, and 92% of the 1754 of a power of ten or more had the right sign. Within one oxidation state, the 2708 changes were off by 67% of their measured mean size, and 92% of the 1736 of a power of ten or more had the right sign. The check of ωB97M-V, whose marks were 2 powers of ten, 50% and 85%, was missed."], "members": [{"member": "n = 1", "note": "[Zn(H₂O)₆]²⁺ + H₃SiO₄⁻ ⇌ [Zn(H₃SiO₄)(H₂O)₅]⁺ + H₂O.", "ωB97M-V": 3.3, "PBE0-D3(BJ)": 3.2, "r²SCAN-D4": 3.1, "CCSD(T)": 3.5}, {"member": "n = 2", "note": "[Zn(H₃SiO₄)(H₂O)₅]⁺ + H₃SiO₄⁻ ⇌ [Zn(H₃SiO₄)₂(H₂O)₃] + 2 H₂O.", "ωB97M-V": 2.8, "PBE0-D3(BJ)": 4.4, "r²SCAN-D4": 2.3}], "agreement": {"margin": 0.5, "all methods": {"on_each_member's_sign": {"agree": 2, "disagree": 0}, "on_each_pair's_order": {"agree": 0, "disagree": 1}}, "PBE0-D3(BJ) against ωB97M-V": {"on_each_member's_sign": {"agree": 2, "disagree": 0}, "on_each_pair's_order": {"agree": 0, "disagree": 0, "too_close_to_tell": 1}, "mean_difference": 0.75, "mean_absolute_difference_as_percent_of_the_mean_size": 27.9, "mean_absolute_difference_in_changes_between_members_as_percent_of_their_mean_size": null}, "r²SCAN-D4 against ωB97M-V": {"on_each_member's_sign": {"agree": 2, "disagree": 0}, "on_each_pair's_order": {"agree": 0, "disagree": 0, "too_close_to_tell": 1}, "mean_difference": -0.35, "mean_absolute_difference_as_percent_of_the_mean_size": 11.5, "mean_absolute_difference_in_changes_between_members_as_percent_of_their_mean_size": null}}}, {"quantity": "log₁₀ K of binding, with no outer waters", "methods_and_checks": ["Single points in def2-TZVPD and SMD water, with any CCSD(T) in a local approximation (DLPNO) and near its basis limit, on B3LYP-D4's structures and vibrations of the lowest forms that a learned potential proposed, at 25 °C. Each species' form was chosen by ωB97M-V, allowing for outer waters, and so needn't be its lowest without them, or in another method. Against 553 binding constants that were measured, or follow from measured constants, ωB97M-V's values with no outer waters were 9.3 powers of ten off on average (185% of their mean size), with a mean error of +9.3. The other methods' average misses were: PBE0-D3(BJ) 10.0, r²SCAN-D4 10.1, LC-ωPBE-D3(BJ) 10.4, CCSD(T) 9.1 (on 188). Between like-charged cases that differ only in the ion or the ligand, the 2741 changes were off by 121% of their measured mean size, and 93% of the 1754 of a power of ten or more had the right sign. Within one oxidation state, the 2708 changes were off by 120% of their measured mean size, and 93% of the 1736 of a power of ten or more had the right sign. The check of ωB97M-V, whose marks were 2 powers of ten, 50% and 85%, was missed."], "members": [{"member": "n = 1", "note": "[Zn(H₂O)₆]²⁺ + H₃SiO₄⁻ ⇌ [Zn(H₃SiO₄)(H₂O)₅]⁺ + H₂O.", "ωB97M-V": 9.4, "PBE0-D3(BJ)": 9.9, "r²SCAN-D4": 10.1, "LC-ωPBE-D3(BJ)": 9.6, "CCSD(T)": 9.6}, {"member": "n = 2", "note": "[Zn(H₃SiO₄)(H₂O)₅]⁺ + H₃SiO₄⁻ ⇌ [Zn(H₃SiO₄)₂(H₂O)₃] + 2 H₂O.", "ωB97M-V": 8.9, "PBE0-D3(BJ)": 9.8, "r²SCAN-D4": 9.1, "LC-ωPBE-D3(BJ)": 10.4}], "agreement": {"margin": 0.5, "all methods": {"on_each_member's_sign": {"agree": 2, "disagree": 0}, "on_each_pair's_order": {"agree": 0, "disagree": 1}}, "PBE0-D3(BJ) against ωB97M-V": {"on_each_member's_sign": {"agree": 2, "disagree": 0}, "on_each_pair's_order": {"agree": 0, "disagree": 0, "too_close_to_tell": 1}, "mean_difference": 0.7, "mean_absolute_difference_as_percent_of_the_mean_size": 7.7, "mean_absolute_difference_in_changes_between_members_as_percent_of_their_mean_size": null}, "r²SCAN-D4 against ωB97M-V": {"on_each_member's_sign": {"agree": 2, "disagree": 0}, "on_each_pair's_order": {"agree": 0, "disagree": 0, "too_close_to_tell": 1}, "mean_difference": 0.45, "mean_absolute_difference_as_percent_of_the_mean_size": 4.9, "mean_absolute_difference_in_changes_between_members_as_percent_of_their_mean_size": null}, "LC-ωPBE-D3(BJ) against ωB97M-V": {"on_each_member's_sign": {"agree": 2, "disagree": 0}, "on_each_pair's_order": {"agree": 0, "disagree": 0, "too_close_to_tell": 1}, "mean_difference": 0.85, "mean_absolute_difference_as_percent_of_the_mean_size": 9.3, "mean_absolute_difference_in_changes_between_members_as_percent_of_their_mean_size": null}}}, {"quantity": "the product's shortest bond from the centre to that ligand, in Å", "methods_and_checks": ["B3LYP-D4 in C-PCM water, with no outer waters. Each species' form was chosen by ωB97M-V, allowing for outer waters, and so needn't be its lowest without them, or in another method."], "members": [{"member": "n = 1", "note": "In [Zn(H₃SiO₄)(H₂O)₅]⁺.", "B3LYP-D4": 1.988}, {"member": "n = 2", "note": "In [Zn(H₃SiO₄)₂(H₂O)₃].", "B3LYP-D4": 1.99}]}]}